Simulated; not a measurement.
{"formula": "CaRh2GaSi", "space_group": "I4mm", "property": "orbital make-up of the electronic states", "method": {"name": "r²SCAN, with Löwdin's projections of the states", "program": "our DFT code", "known_error": "In our tests on 61 crystals, our DFT code and VASP agreed within 0.05 eV on a centre and 1 point on a share nine times in ten, but another choice of orbitals often changes a share by 10 to 60% of itself, and typically moves a centre by 0.1 eV, or by 0.3 for an early metal's d and 0.7 for a metal's p."}, "notes": ["Our DFT code projects the states on free atoms' orbitals, made orthogonal by Löwdin's method, and our own script averages over energy, so counts and shares are approximate.", "A shell's centre is the mean energy of the middle 80% of its filled states, over all its element's atoms, and its marks are the means around their 10% and 90% points. Its count includes its share of the bonds, so a formally empty shell has one too.", "Energies are from the Fermi level, and states are counted down to −12 eV, or −17 for Ga 4s, Ga 4p and Si 3p. A shell may have gaps between its marks, so its centre is a mean and needn't be a level. Weight in a distant band can pull a mark far out, and the centre too.", "Densities of states are of both spins, and are converged to about 5%, except beside narrow peaks and in dips. Those at the Fermi level are averaged over about 0.1 eV, so beside a steep edge they take in its tail.", "The rest of the states lies in shells that aren't named, such as most elements' outer s, or in no orbital, as between the atoms. Most metals' empty p shells aren't projected on, so their neighbours' counts and shares take in part of that weight.", "The empty d shell of Ca is projected on for the shares, and not for the counts.", "The d shell of Ca is wide enough to take in part of the neighbours' states, so its weight at the Fermi level can be too high."], "values": {"filled_shells": {"Rh 4d": {"electrons_per_atom": 8.5, "centre_eV": -2.82, "lower_mark_eV": -4.9, "upper_mark_eV": -1.4}, "Ga 4s": {"electrons_per_atom": 1.3, "centre_eV": -6.68, "lower_mark_eV": -8.9, "upper_mark_eV": -2.0}, "Ga 4p": {"electrons_per_atom": 2.4, "centre_eV": -2.93, "lower_mark_eV": -6.1, "upper_mark_eV": -0.7}, "Si 3p": {"electrons_per_atom": 2.9, "centre_eV": -3.61, "lower_mark_eV": -5.8, "upper_mark_eV": -0.9}}, "states_at_the_fermi_level_per_eV_per_atom": 0.38, "mean_states_per_eV_per_atom_in_ranges_from_the_fermi_level": {"−1.5 to 0 eV": 0.46, "−0.3 to 0 eV": 0.48, "0 to 0.3 eV": 0.33, "0 to 1.5 eV": 0.44}, "shares_at_the_fermi_level_percent": {"Rh 4d": 33, "Ca 3d": 18, "Si 3p": 17, "Ga 4p": 16, "Ga 4s": 4, "the rest": 12}, "states_at_the_fermi_level_per_eV_per_atom_of_its_element": {"Ca 3d": 0.34, "Rh 4d": 0.31, "Ga 4s": 0.066, "Ga 4p": 0.31, "Si 3p": 0.31}}, "structure": {"cell": {"a": 4.151, "c": 10.081}, "sites": [["Ca", "2a", 0, 0, 0], ["Rh", "4b", 0, 0.5, 0.242], ["Ga", "2a", 0, 0, 0.3755], ["Si", "2a", 0, 0, 0.6345]], "relaxed_in": "r²SCAN", "starting_structure": "a calculated one from the Open Quantum Materials Database"}, "ground_state": {"method": "r²SCAN", "program": "our DFT code", "energy_above_hull_meV_per_atom": 0, "magnetic_order": "none"}, "notes_on_the_results": {"notes": ["Within 1.5 eV of the Fermi level the density of states, per eV and atom and averaged over about 0.1 eV, is highest (1.28) at the lower end of that range. Within 1.5 eV of the Fermi level it is lowest (0.23) at −0.90 eV."]}, "run_times": {"this_property": ["Our DFT code, r²SCAN single point with density of states, 2 runs (5 atoms, 9×9×9 k-mesh, 17×17×17 k-mesh for the density of states): 50 to 67 s each on 4 vCPUs (AMD EPYC).", "Of these, the runs added for the analysis of the shells (methods run: r²SCAN) used 3.3 vCPU-minutes.", "Of these, the runs added for the analysis of the Fermi level (methods run: r²SCAN) used 4.5 vCPU-minutes.", "A calculation may also rest on runs that weren't added for it."]}}